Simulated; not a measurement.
{"reaction": "[Cu(H₂O)₄]⁺ + C₉H₆NO⁻ ⇌ [Cu(C₉H₆NO)(H₂O)] + 3 H₂O", "what": "Binding of C₉H₆NO⁻, to give Cu(I) with 1 × 8-hydroxyquinolinate, at a net charge of 0", "ligand": {"name": "8-hydroxyquinolinate", "as_a_neutral_molecule": "C₉H₇NO", "SMILES_without_its_movable_protons,_and_with_its_donors_numbered": "[O-:1]c1cccc2ccc[n:2]c12"}, "about": "An equilibrium in water at 25 °C and infinite dilution, of the sort that decides what wet etches, cleans and polishes dissolve and keep in solution. A complex here has one central atom, and is given in its lowest form found, with whatever number of bound waters that has. Ions and ligands are crossed to fill series, so many of these species would really precipitate, polymerise or react further, or form too slowly to be seen, and none of that is considered.", "series": ["Binding of C₉H₆NO⁻, to give M(I) with 1 × 8-hydroxyquinolinate, at a net charge of 0", "Binding of L, with a charge of −1, to give Cu(I) with 1 × L, at a net charge of 0", "Binding of C₉H₆NO⁻, to give Cu(I) with n × 8-hydroxyquinolinate, at a net charge of +1 − n"], "method": {"solvent": "There are two models of the water, both inside a continuum. The fuller one gives each solute 12 explicit outer waters, beyond any that are bound to its centre. The other has no outer waters. The continuum has no hydrogen bonds, and hydrates small or highly charged ions too weakly, so without outer waters a reaction that neutralises charge is often too favourable by many powers of ten.", "structures": "The learned potential OrbMol-v2, with a cheap continuum and corrections from DFT, searched the number of bound waters, the donors, the protons' places, the shape and the conformation. The lowest forms were then relaxed in B3LYP-D4 by PySCF, in C-PCM water with SMD's radii, with def2-SVP on H to F, def2-TZVP on heavier atoms (less the main groups' f functions), and diffuse functions on N, chalcogens and halogens. They were ranked by their free energy in ωB97M-V, the main method, less 8 kJ/mol for each bound water, which is our estimate of its gain from outer waters. The lowest was given outer waters, as were any close second and any likely form with one or two more bound waters, which may last only among outer ones. The lowest of those was then taken, by that method and the potential's vibrations, or by DFT's own where those were in doubt. It's used in every method. The model with no outer waters uses the form from which that cluster was begun, which needn't be its own lowest. Except under its clusters, a species is described below as it is with no outer waters.", "outer_waters": "The learned potential searched about 250 arrangements of the outer waters on that form, and B3LYP-D4 relaxed the whole of the likeliest cluster in which the solute keeps its protons and ligands. Its vibrations are from one-sided differences of DFT's forces, less the potential's estimate of their anharmonic error. A solute X has the chemical potential of X(H₂O)₁₂, less that of (H₂O)₁₂ at a twelfth of the liquid's concentration. One minimum so stands for the liquid's many arrangements. Bound waters may come off as it relaxes, which leaves more than 12 outer ones, and those further ones are subtracted at water's own chemical potential. The solute's conformation isn't searched again among the waters, so it may keep an inner hydrogen bond that they would really open. A free ligand, or an ion with only water's ligands, usually has the mean of two or three independent searches. Any CCSD(T) value with outer waters is ωB97M-V's, plus what CCSD(T) changes in the reaction without them, in which each proton is for this counted as H₃O⁺ less H₂O. There is none if a species has another form among the waters.", "free_energies": "All methods share the terms for nuclear motion: a rigid rotor with B3LYP-D4's unscaled harmonic vibrations, from differences of its forces, with Grimme's free-rotor entropy for modes under about 100 cm⁻¹. Small imaginary wavenumbers, which waters' nearly free turns often give, count as real. The terms include the spin's multiplicity and the symmetry number, which for a complex and its clusters is that of its donors on the nearest ideal polyhedron, halved if it's chiral and its ligand isn't. A linear complex has the whole molecule's, if that is larger. Other forms, conformers and orbital degeneracy aren't counted. Solutes are at 1 mol/L, and water is the pure liquid.", "energies": "Final energies are single points by PySCF, in the def2-TZVPD basis with density fitting, in SMD's continuum of water at 25 °C, with SMD18's radii for Br and I and at least 2 Å for each metal. Elements past Kr have def2's scalar-relativistic core potentials, and there is no other relativity, no spin–orbit coupling and no counterpoise correction. The second continuum is C-PCM, with 1.2 times the van der Waals radii (1.32 Å for H, and at least 2.4 Å for metals) and no surface tensions. The values in a vacuum are on the same structures. There most ions with two or more negative charges don't bind their last electrons, which only the basis holds in. CCSD(T) is a composite estimate of its basis limit in a vacuum, with ωB97M-V's solvation energy added: Hartree–Fock in quadruple zeta, MP2's correlation extrapolated from triple and quadruple zeta (both by PySCF), and Psi4's DLPNO-CCSD(T) less its local MP2 in triple zeta, with its normal cut-offs, but for a tight one on pairs and looser ones on triples. The bases are jun-cc-pV(n+d)Z for H, B to F and Al to Cl, cc-pwCVnZ for the d block, and aug-cc-pwCVnZ less its highest diffuse shell for the heavier p block, with core potentials from Cu on. The d block's outer cores and the heavier p block's d shells are correlated, and other cores are frozen. On 14 small reactions of ours, the local approximation was 0.014 eV (0.6% of their mean size) from canonical CCSD(T) on average, and at most 0.04 eV (3%), and bound every complex a little too weakly.", "water": "With outer waters, a water molecule's chemical potential is the step from (H₂O)₁₂ to (H₂O)₁₃, by the means of about 16 searches of each. Without them, it's that of one molecule in the continuum, at 55.34 mol/L.", "properties": "Charges, spins and Wiberg's bond orders are of ωB97M-V's orbitals in SMD, in intrinsic atomic orbitals that are built on the free atoms' Hartree–Fock orbitals. The frontier levels are that calculation's too, where the lowest empty one is often a diffuse state, and the dipole is about the centre of mass.", "tests": "Of 464 species that were searched again with twice the starts, 13 came out over 14 kJ/mol lower with outer waters, which is 2.5 powers of ten in a constant, and 13 as much higher. The largest fall was 25 kJ/mol. Of 925 searches of outer waters on ions that had several, 1 ended over 25 kJ/mol above their middle one, or the lower of two. Such a stray is left out, but wouldn't be noticed in a complex with a ligand, which nearly always has only one. In 189 reactions with no outer waters, ωB97M-V/def2-QZVPPD was 2.9 kJ/mol from the main method on average (4.2% of their free energies' mean size). In 189 reactions with no outer waters, ωB97M-V by Psi4 was 0.9 kJ/mol from the main method on average (1.3% of their free energies' mean size).", "runs": "The runs below include those on rival forms, whose warnings needn't apply to the forms that are used."}, "results": [{"model": "with 12 outer waters", "equation": "[Cu(H₂O)₄]⁺ + C₉H₆NO⁻ ⇌ [Cu(C₉H₆NO)(H₂O)] + 3 H₂O", "known_error": "Against 553 binding constants that were measured, or follow from measured constants, ωB97M-V's values with 12 outer waters were 2.5 powers of ten off on average (50% of their mean size), with a mean error of +1.8. The other methods' average misses were: PBE0-D3(BJ) 3.3, r²SCAN-D4 2.9, CCSD(T) 2.5 (on 131). Between like-charged cases that differ only in the ion or the ligand, the 2741 changes were off by 67% of their measured mean size, and 92% of the 1754 of a power of ten or more had the right sign. Within one oxidation state, the 2708 changes were off by 67% of their measured mean size, and 92% of the 1736 of a power of ten or more had the right sign. The check of ωB97M-V, whose marks were 2 powers of ten, 50% and 85%, was missed. For the 172 with a ligand that we class, like this one, as binding by two donors, the mean error was +2.3, with a standard deviation of 1.8. For the 47 with this case's charges, the mean error was +0.0, with a standard deviation of 2.1. For the 5 with this ion, the mean error was −1.1, with a standard deviation of 1.3. For the 4 with this ligand, the mean error was +1.2.", "scatter": "Independent searches of one solute's outer waters scatter by about 6 kJ/mol, which here is a standard deviation of about 1.4 in the value.", "log₁₀ K of binding": {"ωB97M-V": 7.7, "PBE0-D3(BJ)": 9.3, "r²SCAN-D4": 10.3, "CCSD(T)": 11.1}, "agreement": "The 4 methods agree in sign, and span 3.4, or 44% of ωB97M-V's value. They share the structures and the model of the water, whose errors aren't in that spread."}, {"model": "with no outer waters", "equation": "[Cu(H₂O)₄]⁺ + C₉H₆NO⁻ ⇌ [Cu(C₉H₆NO)(H₂O)] + 3 H₂O", "known_error": "Against 553 binding constants that were measured, or follow from measured constants, ωB97M-V's values with no outer waters were 9.3 powers of ten off on average (185% of their mean size), with a mean error of +9.3. The other methods' average misses were: PBE0-D3(BJ) 10.0, r²SCAN-D4 10.1, LC-ωPBE-D3(BJ) 10.4, CCSD(T) 9.1 (on 188). Between like-charged cases that differ only in the ion or the ligand, the 2741 changes were off by 121% of their measured mean size, and 93% of the 1754 of a power of ten or more had the right sign. Within one oxidation state, the 2708 changes were off by 120% of their measured mean size, and 93% of the 1736 of a power of ten or more had the right sign. The check of ωB97M-V, whose marks were 2 powers of ten, 50% and 85%, was missed. For the 172 with a ligand that we class, like this one, as binding by two donors, the mean error was +9.8, with a standard deviation of 4.6. For the 47 with this case's charges, the mean error was +7.4, with a standard deviation of 4.2. For the 5 with this ion, the mean error was +1.9, with a standard deviation of 2.8. For the 4 with this ligand, the mean error was +11.1.", "log₁₀ K of binding": {"ωB97M-V": 14.1, "PBE0-D3(BJ)": 15.3, "r²SCAN-D4": 16.7, "LC-ωPBE-D3(BJ)": 16.7, "CCSD(T)": 17.5}, "agreement": "The 5 methods agree in sign, and span 3.4, or 24% of ωB97M-V's value. They share the structures and the model of the water, whose errors aren't in that spread.", "in_another_continuum": {"ωB97M-V in C-PCM": 15.8}}], "free_energy's_parts_kJ_per_mol": {"ωB97M-V energy in a vacuum": -436.6, "ωB97M-V SMD solvation": 377.9, "B3LYP-D4 nuclear motion, with spin and symmetry": -22.0, "total with no outer waters": -80.6, "ωB97M-V change to the model with outer waters": 36.7, "total with 12 outer waters": -44.0}, "species": [{"species": "[Cu(H₂O)₄]⁺", "spin": "singlet", "coordination_number": 4, "shape": "tetrahedral", "bonds_to_the_centre": [{"donor": "H₂O", "B3LYP-D4_lengths_Å": [2.13, 2.135, 2.158, 2.171], "ωB97M-V_bond_orders": [0.12, 0.11, 0.1, 0.1]}], "ωB97M-V_charges_e": {"Cu": 0.76, "H₂O, on average": 0.06}, "most_positive_proton": {"on": "O", "ωB97M-V_charge_e": 0.43, "B3LYP-D4_bond_length_Å": 0.97}, "ωB97M-V_levels_eV": {"highest filled": -8.526, "lowest empty": 0.333}, "ωB97M-V_dipole_D": 4.19, "ωB97M-V_SMD_solvation_energy_kJ_per_mol": -285.2, "CCSD_T1_diagnostic": 0.0129, "B3LYP-D4_zero_point_energy_kJ_per_mol": 247.7, "B3LYP-D4_symmetric_stretch_of_the_bonds_to_the_centre_cm⁻¹": 277, "symmetry_number": 12, "searched": {"relaxations by the learned potential": 264, "constitutions ranked by DFT": 9, "forms that DFT began to relax": 6}, "other_forms": [{"form": "[Cu(H₂O)₃]⁺", "spin": "singlet", "shape": "T-shaped", "donors": {"H₂O": 3}, "free_energy_above_it_with_no_outer_waters_kJ_per_mol": {"ωB97M-V": -3.2, "PBE0-D3(BJ)": -3.8, "r²SCAN-D4": -4.4, "LC-ωPBE-D3(BJ)": -6.5}}, {"form": "[Cu(H₂O)₂]⁺", "spin": "singlet", "shape": "linear", "donors": {"H₂O": 2}, "free_energy_above_it_with_no_outer_waters_kJ_per_mol": {"ωB97M-V": -0.9, "PBE0-D3(BJ)": -2.3, "r²SCAN-D4": 0.8, "LC-ωPBE-D3(BJ)": -6.2}}], "forms_compared_with_outer_waters": {"about": "Each is from its own search, and as DFT left it. Their free energies are by ωB97M-V and the learned potential's vibrations, and are unsure by about 10 kJ/mol. ", "forms": [{"form": "[Cu(H₂O)₄]⁺", "spin": "singlet", "shape": "tetrahedral", "donors": {"H₂O": 4}, "free_energy_kJ_per_mol": 0}, {"form": "[Cu(H₂O)₃]⁺", "spin": "singlet", "shape": "trigonal planar", "donors": {"H₂O": 3}, "free_energy_kJ_per_mol": 6}]}, "its_clusters_with_outer_waters": [{"hydrogen_bonds_given_to_the_outer_waters": 8, "hydrogen_bonds_taken_from_them": 4, "ωB97M-V_charge_on_them_e": 0.31, "B3LYP-D4_bonds_to_the_centre_Å": {"H₂O": [2.062, 2.175, 2.176, 2.201]}, "ωB97M-V_chemical_potential_less_that_with_no_outer_waters_kJ_per_mol": -1.8}, {"hydrogen_bonds_given_to_the_outer_waters": 8, "hydrogen_bonds_taken_from_them": 4, "ωB97M-V_charge_on_them_e": 0.32, "B3LYP-D4_bonds_to_the_centre_Å": {"H₂O": [2.064, 2.183, 2.183, 2.208]}, "ωB97M-V_chemical_potential_less_that_with_no_outer_waters_kJ_per_mol": -3.8}]}, {"species": "C₉H₆NO⁻", "spin": "singlet", "ωB97M-V_most_negative_donor's_charge_e": -0.83, "ωB97M-V_levels_eV": {"highest filled": -7.036, "lowest empty": 0.799}, "ωB97M-V_dipole_D": 12.51, "ωB97M-V_SMD_solvation_energy_kJ_per_mol": -272.2, "CCSD_T1_diagnostic": 0.0144, "B3LYP-D4_zero_point_energy_kJ_per_mol": 333.5, "symmetry_number": 1, "searched": {"relaxations by the learned potential": 132, "constitutions ranked by DFT": 1, "forms that DFT began to relax": 2}, "its_clusters_with_outer_waters": [{"hydrogen_bonds_given_to_the_outer_waters": 0, "hydrogen_bonds_taken_from_them": 4, "ωB97M-V_charge_on_them_e": -0.4, "ωB97M-V_chemical_potential_less_that_with_no_outer_waters_kJ_per_mol": -20.0}, {"hydrogen_bonds_given_to_the_outer_waters": 0, "hydrogen_bonds_taken_from_them": 4, "ωB97M-V_charge_on_them_e": -0.38, "ωB97M-V_chemical_potential_less_that_with_no_outer_waters_kJ_per_mol": -22.4}, {"hydrogen_bonds_given_to_the_outer_waters": 0, "hydrogen_bonds_taken_from_them": 4, "ωB97M-V_charge_on_them_e": -0.4, "ωB97M-V_chemical_potential_less_that_with_no_outer_waters_kJ_per_mol": -19.9}]}, {"species": "[Cu(C₉H₆NO)(H₂O)]", "spin": "singlet", "coordination_number": 3, "shape": "distorted T-shaped", "opposite_each_other": ["H₂O and ring N of C₉H₆NO"], "bonds_to_the_centre": [{"donor": "ring N of C₉H₆NO", "B3LYP-D4_lengths_Å": [1.953], "ωB97M-V_bond_orders": [0.23]}, {"donor": "phenolic O of C₉H₆NO", "B3LYP-D4_lengths_Å": [2.173], "ωB97M-V_bond_orders": [0.09]}, {"donor": "H₂O", "B3LYP-D4_lengths_Å": [1.972], "ωB97M-V_bond_orders": [0.17]}], "ωB97M-V_charges_e": {"Cu": 0.72, "C₉H₆NO": -0.82, "H₂O": 0.1}, "most_positive_proton": {"on": "O", "ωB97M-V_charge_e": 0.441, "B3LYP-D4_bond_length_Å": 0.971}, "ωB97M-V_levels_eV": {"highest filled": -7.432, "lowest empty": 0.274}, "ωB97M-V_dipole_D": 9.04, "ωB97M-V_SMD_solvation_energy_kJ_per_mol": -87.1, "CCSD_T1_diagnostic": 0.0168, "B3LYP-D4_zero_point_energy_kJ_per_mol": 403.6, "symmetry_number": 1, "searched": {"relaxations by the learned potential": 176, "constitutions ranked by DFT": 18, "forms that DFT began to relax": 9}, "other_forms": [{"form": "[Cu(C₉H₇NO)(OH)]", "spin": "singlet", "shape": "T-shaped", "donors": {"phenolic OH of C₉H₇NO": 1, "ring N of C₉H₇NO": 1, "OH": 1}, "the_ligands'_movable_protons_are_on": {"phenolic O, bound to the centre": 1}, "free_energy_above_it_with_no_outer_waters_kJ_per_mol": {"ωB97M-V": 12.3, "PBE0-D3(BJ)": 13.9, "r²SCAN-D4": 10.0, "LC-ωPBE-D3(BJ)": 10.2}}], "B3LYP-D4_harmonic_wavenumbers_cm⁻¹": "47 59 116 135 148 163 190 204 269 365 382 405 450 483 493 501 567 592 614 614 668 746 762 808 810 862 893 926 965 1006 1024 1062 1082 1119 1141 1178 1238 1245 1324 1348 1411 1414 1445 1480 1538 1580 1612 1628 1648 3168 3181 3188 3196 3202 3216 3750 3819", "B3LYP-D4_atoms_Å": "Cu 0.000 0.000 0.000; O 0.952 -1.484 1.271; C 1.966 -1.961 0.604; C 2.832 -2.951 1.099; C 3.919 -3.438 0.344; C 4.195 -2.968 -0.929; C 3.358 -1.968 -1.489; C 3.558 -1.423 -2.785; C 2.706 -0.453 -3.267; C 1.638 -0.014 -2.456; N 1.424 -0.503 -1.239; C 2.253 -1.467 -0.733; H 2.645 -3.345 2.102; H 4.558 -4.209 0.784; H 5.038 -3.348 -1.510; H 4.395 -1.785 -3.390; H 2.837 -0.018 -4.260; H 0.947 0.754 -2.813; O -1.543 0.926 0.804; H -2.232 1.234 0.193; H -2.010 0.429 1.497", "forms_compared_with_outer_waters": {"about": "Each is from its own search, and as DFT left it. Their free energies are by ωB97M-V and the learned potential's vibrations, and are unsure by about 10 kJ/mol. ", "forms": [{"form": "[Cu(C₉H₆NO)(H₂O)]", "spin": "singlet", "shape": "T-shaped", "donors": {"phenolic O of C₉H₆NO": 1, "ring N of C₉H₆NO": 1, "H₂O": 1}, "free_energy_kJ_per_mol": 0}, {"form": "[Cu(C₉H₇NO)(OH)]", "spin": "singlet", "shape": "T-shaped", "donors": {"phenolic OH of C₉H₇NO": 1, "ring N of C₉H₇NO": 1, "OH": 1}, "the_ligands'_movable_protons_are_on": {"phenolic O, bound to the centre": 1}, "free_energy_kJ_per_mol": 23}]}, "its_clusters_with_outer_waters": [{"hydrogen_bonds_given_to_the_outer_waters": 2, "hydrogen_bonds_taken_from_them": 4, "ωB97M-V_charge_on_them_e": -0.1, "B3LYP-D4_bonds_to_the_centre_Å": {"ring N of C₉H₆NO": [1.936], "phenolic O of C₉H₆NO": [2.288], "H₂O": [1.94]}, "ωB97M-V_chemical_potential_less_that_with_no_outer_waters_kJ_per_mol": -14.0}], "the_first_cluster's_B3LYP-D4_atoms_Å": "Cu 0.000 0.000 0.000; O 0.359 -2.145 0.710; C 1.498 -2.111 1.383; C 2.121 -3.255 1.888; C 3.332 -3.179 2.614; C 3.949 -1.968 2.862; C 3.358 -0.774 2.371; C 3.922 0.511 2.587; C 3.299 1.631 2.079; C 2.108 1.475 1.339; N 1.554 0.287 1.118; C 2.142 -0.842 1.624; H 1.649 -4.224 1.715; H 3.780 -4.104 2.987; H 4.880 -1.907 3.428; H 4.851 0.594 3.157; H 3.707 2.631 2.231; H 1.602 2.344 0.915; O -1.513 -1.599 2.653; O -1.389 0.157 -1.344; H -1.438 -0.638 2.848; H -0.849 -1.779 1.945; H -2.084 -0.562 -1.297; H -1.874 1.028 -1.354; O -3.173 -1.803 -1.196; H -3.999 -1.605 -1.664; H -3.434 -1.980 -0.247; O -2.740 2.471 -1.144; H -3.444 2.591 -1.800; H -3.194 2.152 -0.329; O -1.498 1.172 3.085; H -1.849 1.432 3.951; H -2.253 1.279 2.460; O -3.794 -2.258 1.379; H -2.982 -1.955 1.870; H -3.787 -3.238 1.507; O -1.614 -3.921 -2.188; H -2.197 -3.183 -1.902; H -0.716 -3.520 -2.228; O 0.914 -2.749 -1.908; H 0.684 -2.492 -0.979; H 0.804 -1.929 -2.444; O 0.336 -0.498 -3.438; H -0.314 -0.152 -2.785; H 1.031 0.176 -3.479; O -0.936 -4.556 0.468; H -1.214 -4.480 -0.473; H -0.460 -3.702 0.633; O -3.453 1.101 1.125; H -3.013 0.337 0.717; H -4.310 0.726 1.449; O -3.347 -4.954 1.643; H -2.428 -4.834 1.281; H -3.225 -5.225 2.565; O -5.613 -0.337 2.023; H -6.374 -0.372 1.424; H -5.079 -1.144 1.814; O 3.603 -3.076 -1.203; H 2.675 -2.965 -1.515; H 3.512 -3.142 -0.239"}], "run_times": ["a search by a learned potential (OrbMol-v2, with a cheap continuum), with single points by B3LYP-D4 in C-PCM water in PySCF, 3 runs (3 to 17 atoms): 18 to 168 s each on 8 vCPUs (AMD EPYC).", "relaxation of the likeliest forms by B3LYP-D4 in C-PCM water, in PySCF, 2 runs (3 to 13 atoms): 17 to 305 s each on 4 vCPUs (AMD EPYC).", "a search by a learned potential (OrbMol-v2, with a cheap continuum), with single points and forces by B3LYP-D4 in C-PCM water in PySCF, 2 runs (13 to 27 atoms): 83 to 1,188 s each on 8 vCPUs (AMD EPYC).", "vibrations by B3LYP-D4 in C-PCM water, in PySCF, 4 runs (3 to 13 atoms): 5 to 208 s each on 4 vCPUs (AMD EPYC).", "def2-TZVPD single points in PySCF, in four functionals in SMD water, and in ωB97M-V also in C-PCM and a vacuum, 7 runs (3 to 21 atoms): 11 to 1,180 s each on 4 vCPUs (AMD EPYC, Intel Xeon).", "a search of outer waters by a learned potential (OrbMol-v2, with a cheap continuum), 10 runs (46 to 60 atoms): 643 to 1,804 s each on 32 vCPUs (AMD EPYC, Intel Xeon).", "relaxation with outer waters by B3LYP-D4 in C-PCM water, in PySCF, 10 runs (46 to 60 atoms): 387 to 1,523 s each on 16 vCPUs (AMD EPYC, Intel Xeon).", "def2-TZVPD single points in PySCF, in three functionals in SMD water, 4 runs (46 to 49 atoms): 637 to 1,025 s each on 16 vCPUs (AMD EPYC).", "vibrations with outer waters by B3LYP-D4 in C-PCM water, in PySCF, 13 runs (49 to 60 atoms): 1,102 to 3,072 s each on 32 vCPUs (AMD EPYC, Intel Xeon).", "relaxation of the likeliest forms by B3LYP-D4 in C-PCM water, in PySCF, 2 runs (17 to 27 atoms): 82 to 932 s each on 8 vCPUs (AMD EPYC).", "vibrations by B3LYP-D4 in C-PCM water, in PySCF, 3 runs (17 to 21 atoms): 358 to 509 s each on 16 vCPUs (AMD EPYC).", "def2-TZVPD single points in PySCF, in three functionals in SMD water, 6 runs (53 to 60 atoms): 649 to 1,601 s each on 32 vCPUs (AMD EPYC, Intel Xeon).", "a search for forms with more bound waters by a learned potential (OrbMol-v2, with a cheap continuum), with single points by B3LYP-D4 in C-PCM water in PySCF (24 atoms): 91 s on 8 vCPUs (Intel Xeon)."]}